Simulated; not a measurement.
{"property": "core-level binding energies and their shifts (XPS)", "surface": "bare α-Al₂O₃(0001)", "species": "TiBr4 (titanium tetrabromide), adsorbed whole. Its Ti is bonded to 3 O of the surface; 3 of its Br are each bonded to 1 Al of the surface.", "structure_from": "r²SCAN+rVV10 in our DFT code relaxed it, after a search with a learned potential. It's the lowest structure found in which the adsorbate stays whole, and its reactions, which may lead lower, weren't searched for. In that functional it lies at -3.29 eV from the clean slab and the free adsorbate.", "series": ["Core levels after adsorption of compounds of Ti on bare α-Al₂O₃(0001), changing the ligands", "Core levels after adsorption of TiBr4 on bare oxides, changing the oxide", "Core levels after adsorption of TiBr4 on α-Al₂O₃(0001), changing how the surface is ended"], "slab": "The slab was cut from the bulk crystal, with 4 Al–O₃–Al layers, of which the lowest is held. Its back is bare and relaxed. Here its cell has 56 Al, 84 O, Ti and 4 Br in all, on 1.37 nm², which makes 0.73 of the added species per nm².", "definition": "A binding energy is the energy that takes one electron out of that atom's core shell, with the other electrons relaxed and the nuclei held, as in the main line of an X-ray photoelectron spectrum (XPS). It counts from the clean face's vacuum level, with the substrate's own lines held where they are on the clean face, as spectra are aligned in practice. A measured spectrum counts from the sample's Fermi level, and so lies several eV lower, so it's the distances between the lines here, the substrate's included, that compare with one. A shift is this line less the other, so that a positive one is a higher binding energy. Its initial-state part is the change in the depth of the shell's Kohn–Sham level without a hole, and its final-state part is the rest, which is negative where the hole is better screened. Satellites, multiplets and vibrations are left out.", "method": "Plane-wave PAW DFT in VASP 6.6.1, in r²SCAN, HSE06 and PBEsol, all on that one structure, with a cutoff of 450 eV, real-space projectors, Gaussian smearing of 0.05 eV, the Γ point, and the Coulomb kernel cut off across the vacuum. The PAW files are Al_GW, O, Ti_sv and Br_GW. Each energy is the difference of two self-consistent total energies, with and without the hole (ΔSCF). The hole is spherical and has no spin, and the rest of the core is frozen. The runs have no spin. The electron leaves the slab. Our own classical correction turns the thin slab, with a hole in every cell, into a thick solid with one hole. It treats the hole as a charge in a layered dielectric (after Komsa and Pasquarello, Phys. Rev. Lett. 110, 095505, 2013), whose permittivity is the slab's own answer to a field in r²SCAN. With a hole the bands' fillings are held, with few or no empty bands, so VASP's warnings of too few bands and of their order are expected. The energy is minimised until a step gains under 3 meV, or for at most 16 steps (twice, if those still gain over 30), in PBEsol from the ground state's orbitals, and then in each other functional from the last one's. That aims at the state which grows out of the ground state, though where the hole pulls an empty level down, electrons can drift into it. Charges are Bader's, from critic2, and count the hole's own. They're only a rough guide to a shift, since a hole makes its atom's basin swell, and the border between two atoms of one element moves easily. So a species' gain of Bader electrons overstates what the hole draws from the slab, most of all where its atom is bonded to the surface. A bond here is a distance within about 0.4 Å of the sum of two covalent radii.", "scale": "The calculation gives only differences, so each functional is made to match one measured line of each element, which no shift depends on: Ti 2p3/2 at 453.8 eV from the Fermi level in titanium (as given by the X-Ray Data Booklet), with HSE06 made to match r²SCAN on TiCl4 gas instead; Br 3d5/2 at 77.36 eV in HBr gas (as given by Beach, 1985); O 1s at 539.9 eV in H2O gas (as given by Ozaki et al., 2016); Al 2p3/2 at 72.7 eV from the Fermi level in aluminium (as given by Preobrajenski et al., 2021), with HSE06 made to match r²SCAN on AlCl3 gas instead. ", "known_errors": "Our lab check was on OH, water and small molecules on oxides, half of them on TiO₂. r²SCAN missed 14 measured shifts between two lines of one element in one sample by 0.30 eV on average, or 11% of their mean size (HSE06 by 0.31 eV and PBEsol by 0.29 eV), and by 1.1 at most, and had the right sign in 14 of the 14 of 0.2 eV or more. It missed 4 distances between lines of unlike elements by 0.34 eV on average, or 0.16% (HSE06 by 0.26 eV and PBEsol by 0.53 eV), and by 0.5 at most. That met our own marks. It had no case like this one, with such a species on this sort of substrate, so these values' errors may be larger. A transition metal's own line in a compound is less sure: r²SCAN missed 6 measured shifts of Ti, Cr, Fe and Co between gases by 0.45 eV on average, or 18% (HSE06 by 0.30 eV). The scale of Ti and Al is set in a metallic crystal, and carries over to other materials less well. On such scales r²SCAN's binding energies of gases were off from measurements by -0.1 to +0.1 eV for Sn, -1.2 to -0.3 eV for Ti, -1.1 to -0.3 eV for Cr, +0.3 to +0.4 eV for Fe and +0.2 to +0.9 eV for Co (at most 0.3%), and no other element was tested. A distance between such a line and another element's has that error too, and shifts between like compounds should be surer. On the molecules by which we chose the PAW files, r²SCAN's shifts differed on average from those of all-electron PySCF, whose whole core relaxes, by 0.09 eV for Ti (3%; 3 molecules; 0.10 eV in the final-state part alone), 0.08 eV for Br (3%; 4 molecules; 0.01 eV in the final-state part alone), 0.03 eV for O (2%; 8 molecules; 0.05 eV in the final-state part alone) and 0.15 eV for Al (6%; 6 molecules; 0.09 eV in the final-state part alone). In tests on a few insulators and semiconductors, a line moved by 0.03 eV on average and 0.16 at most with the holes twice as far apart, at the same coverage (21 holes, in PBEsol); by 0.03 eV on average and 0.10 at most with a thicker slab (9 holes, in PBEsol); by 0.01 eV on average and 0.08 at most with a finer k-mesh (15 holes, in PBEsol); by 0.03 eV on average and 0.13 at most with a cutoff of 600 eV and exact projectors (9 holes, in r²SCAN). Between our thin slabs of one compound, the distance of the substrate's own lines from each other varies by up to about 0.4 eV (0.7 in SrTiO₃). No shift of a surface species from a free molecule was checked against measurements, and such a one also has the error of the face's vacuum level. The lines are for this coverage, and include the field of the species in the other cells. In three PBEsol tests outside metals, a quarter of the coverage moved a line by 0.14 to 0.37 eV, or 14 to 27% of the species' change to the vacuum level. A line also depends on its structure: bonds 0.02 Å shorter moved one molecule's Hf 4f by 0.22 eV.", "doubts_on_the_structure": ["It counts as whole, but has 2 Br–Ti bonds stretched by over 18%, and so has gone part of the way to a reaction."], "substrate": {"about": "Its own lines are of a hole on one atom near the clean slab's middle, which is only 3 Å under its outermost atoms, moved by their initial-state shifts to the mean of that element's atoms there.", "binding_energy_eV": {"Al 2p3/2": {"r²SCAN": 78.69, "HSE06": 78.57, "PBEsol": 78.47}, "O 1s": {"r²SCAN": 535.34, "HSE06": 535.24, "PBEsol": 535.46}}, "electronic_permittivity_in_the_slab's_middle_in_r²SCAN": 3.2, "change_of_the_vacuum_level_from_the_clean_face's_in_r²SCAN_eV": 0.52}, "lines": [{"line": "Ti 2p3/2", "atom": "Ti1", "which_is": "Ti in TiBr4, bonded to 4 Br, and to 3 O of the surface", "atoms_like_it_with_itself": 1, "bond_lengths_ang": {"Br": [2.46, 2.63, 2.77, 2.82], "surface O": [1.97, 1.97, 2.19]}, "height_over_the_clean_face's_outermost_heavy_atom_ang": 1.4, "rerun": "So r²SCAN and HSE06 were run again from r²SCAN's own ground state, which stops sooner, with less of that transfer, and those are the values here. Where a transfer is real, the first value may be the better one. PBEsol's correction for the images takes the new dipole too. At first r²SCAN gave 462.97 eV.", "doubt": "Its energy was slow to settle, probably as electrons drifted into a level that the hole pulls down. So every functional's value may include some or all of that transfer, and a measured line may be split, or lie higher. ", "binding_energy_eV": {"r²SCAN": 463.1, "HSE06": 463.29, "PBEsol": 462.64}, "shifts": [{"from": "free TiBr4's Ti bonded to 4 Br", "eV": {"r²SCAN": -1.04, "HSE06": -0.8, "PBEsol": -1.12}, "initial-state_part_in_r²SCAN_eV": 0.45, "final-state_part_in_r²SCAN_eV": -1.49}], "in_r²SCAN": {"bader_charge_without_and_with_the_hole_e": [2.06, 1.73], "species'_gain_of_bader_electrons_with_the_hole": 0.61, "correction_for_the_hole's_images_already_included_eV": 2.32}}, {"line": "Br 3d5/2", "atom": "Br2", "which_is": "Br in TiBr4, bonded to Ti, and to Al of the surface", "atoms_like_it_with_itself": 2, "bond_lengths_ang": {"Ti": [2.77], "surface Al": [2.39]}, "height_over_the_clean_face's_outermost_heavy_atom_ang": 2.5, "binding_energy_eV": {"r²SCAN": 74.35, "HSE06": 74.4, "PBEsol": 74.38}, "shifts": [{"from": "free TiBr4's Br bonded to Ti", "eV": {"r²SCAN": -1.7, "HSE06": -1.69, "PBEsol": -1.67}, "initial-state_part_in_r²SCAN_eV": -0.94, "final-state_part_in_r²SCAN_eV": -0.76}], "in_r²SCAN": {"bader_charge_without_and_with_the_hole_e": [-0.69, 0.02], "species'_gain_of_bader_electrons_with_the_hole": 0.22, "correction_for_the_hole's_images_already_included_eV": 2.43}}, {"line": "Br 3d5/2", "atom": "Br3", "which_is": "Br in TiBr4, bonded to Ti, and to Al of the surface", "atoms_like_it_with_itself": 1, "bond_lengths_ang": {"Ti": [2.63], "surface Al": [2.41]}, "height_over_the_clean_face's_outermost_heavy_atom_ang": 2.7, "binding_energy_eV": {"r²SCAN": 74.91, "HSE06": 74.97, "PBEsol": 74.92}, "shifts": [{"from": "free TiBr4's Br bonded to Ti", "eV": {"r²SCAN": -1.13, "HSE06": -1.11, "PBEsol": -1.13}, "initial-state_part_in_r²SCAN_eV": -0.39, "final-state_part_in_r²SCAN_eV": -0.74}], "in_r²SCAN": {"bader_charge_without_and_with_the_hole_e": [-0.66, 0.04], "species'_gain_of_bader_electrons_with_the_hole": 0.22, "correction_for_the_hole's_images_already_included_eV": 2.45}}, {"line": "Br 3d5/2", "atom": "Br4", "which_is": "Br in TiBr4, bonded to Ti", "atoms_like_it_with_itself": 1, "bond_lengths_ang": {"Ti": [2.46]}, "height_over_the_clean_face's_outermost_heavy_atom_ang": 2.7, "binding_energy_eV": {"r²SCAN": 73.62, "HSE06": 73.67, "PBEsol": 73.69}, "shifts": [{"from": "free TiBr4's Br bonded to Ti", "eV": {"r²SCAN": -2.42, "HSE06": -2.41, "PBEsol": -2.36}, "initial-state_part_in_r²SCAN_eV": -1.2, "final-state_part_in_r²SCAN_eV": -1.22}], "in_r²SCAN": {"bader_charge_without_and_with_the_hole_e": [-0.47, 0.08], "species'_gain_of_bader_electrons_with_the_hole": 0.27, "correction_for_the_hole's_images_already_included_eV": 2.43}}, {"line": "O 1s", "atom": "O5", "which_is": "surface O bonded to 3 Al, and to Ti of the species", "atoms_like_it_with_itself": 1, "bond_lengths_ang": {"Al": [1.79, 1.9, 1.99], "species Ti": [2.19]}, "height_over_the_clean_face's_outermost_heavy_atom_ang": -0.1, "binding_energy_eV": {"r²SCAN": 536.02, "HSE06": 536.0, "PBEsol": 536.1}, "shifts": [{"from": "the substrate's own line", "eV": {"r²SCAN": 0.68, "HSE06": 0.76, "PBEsol": 0.64}, "initial-state_part_in_r²SCAN_eV": 0.98, "final-state_part_in_r²SCAN_eV": -0.3}], "in_r²SCAN": {"bader_charge_without_and_with_the_hole_e": [-1.58, -0.94], "correction_for_the_hole's_images_already_included_eV": 2.27}}, {"line": "O 1s", "atom": "O6", "which_is": "surface O bonded to 3 Al, and to Ti of the species", "atoms_like_it_with_itself": 2, "bond_lengths_ang": {"Al": [1.83, 1.92, 2.07], "species Ti": [1.97]}, "height_over_the_clean_face's_outermost_heavy_atom_ang": -0.1, "binding_energy_eV": {"r²SCAN": 536.32, "HSE06": 536.3, "PBEsol": 536.38}, "shifts": [{"from": "the substrate's own line", "eV": {"r²SCAN": 0.98, "HSE06": 1.07, "PBEsol": 0.92}, "initial-state_part_in_r²SCAN_eV": 1.43, "final-state_part_in_r²SCAN_eV": -0.45}], "in_r²SCAN": {"bader_charge_without_and_with_the_hole_e": [-1.51, -0.93], "range_of_the_like_atoms'_initial-state_shifts_from_this_one_eV": [0.0, 0.12], "correction_for_the_hole's_images_already_included_eV": 2.29}}, {"line": "Al 2p3/2", "atom": "Al7", "which_is": "surface Al bonded to 3 O, and to Br of the species", "atoms_like_it_with_itself": 3, "bond_lengths_ang": {"O": [1.7, 1.7, 1.83], "species Br": [2.39]}, "height_over_the_clean_face's_outermost_heavy_atom_ang": 0.4, "binding_energy_eV": {"r²SCAN": 78.94, "HSE06": 78.91, "PBEsol": 78.78}, "shifts": [{"from": "the substrate's own line", "eV": {"r²SCAN": 0.25, "HSE06": 0.33, "PBEsol": 0.3}, "initial-state_part_in_r²SCAN_eV": 0.19, "final-state_part_in_r²SCAN_eV": 0.06}], "in_r²SCAN": {"bader_charge_without_and_with_the_hole_e": [2.45, 2.79], "range_of_the_like_atoms'_initial-state_shifts_from_this_one_eV": [-0.05, 0.05], "correction_for_the_hole's_images_already_included_eV": 2.29}}], "agreement_of_the_functionals": {"shifts_whose_sign_they_agree_on": 7, "shifts_whose_sign_they_disagree_on": 0, "their_mean_span": "0.11 eV, or 10% of the shifts' mean size"}, "clean_face's_top_atoms'_binding_energies_in_r²SCAN_eV": ["Al bonded to 3 O, 0.0 Å deep: 79.04", "O bonded to 3 Al, 0.1 Å deep: 535.48", "Al bonded to 6 O, 1.0 Å deep: 78.19", "Al bonded to 6 O, 1.3 Å deep: 78.65"], "structure": {"about": "In Å, with z along the outward normal. The atoms with lines are numbered, and the rest of the species and the slab's nearest atoms follow.", "cell_ang": [[12.576, 0.0, 0.0], [-6.288, 10.891, 0.0], [0.0, 0.0, 20.0]], "atoms": ["Ti1 0.00 0.00 0.00", "Br2 -2.39 0.83 1.14", "Br3 -0.64 -2.21 1.28", "Br4 0.59 2.02 1.28", "O5 -1.23 -1.07 -1.46", "O6 -0.45 1.27 -1.44", "Al7 -2.09 1.92 -0.98", "Br 2.49 -0.57 1.21", "O -2.22 3.53 -1.51", "O -3.21 0.86 -1.70", "Al -1.03 -2.80 -1.02", "Al -2.83 -0.69 -2.42", "Al 0.78 2.39 -2.39", "O 1.21 -0.60 -1.43", "Al -0.17 -0.19 -2.90", "Al 2.72 0.34 -0.98", "O -1.71 0.25 -3.72", "O 1.02 0.96 -3.67", "O -0.63 2.86 -3.64", "O -2.52 -2.14 -3.65", "O 0.27 -1.76 -3.69", "O 0.37 3.90 -1.51", "O -3.92 -1.79 -1.52", "O 2.29 1.91 -1.55", "O 0.50 -3.32 -1.57", "O -2.30 -3.82 -1.52", "O -4.84 2.86 -1.53", "Al -3.73 3.97 -2.40", "Al -4.62 1.38 -2.73", "O -3.46 2.54 -3.72", "Al -1.04 4.46 -2.65", "Al 1.65 -2.25 -2.41"]}, "run_times": ["the ground state of a slab in VASP, in PBEsol and then r²SCAN and then HSE06, with its answer to a field (145 atoms): 1,460 s on 16 vCPUs (Intel Xeon).", "a core hole of a slab in VASP, in PBEsol and then r²SCAN and then HSE06, 7 runs (145 atoms): 966 to 2,816 s each on 16 vCPUs (AMD EPYC, Intel Xeon).", "a core hole of a slab in VASP, in r²SCAN and then HSE06 (145 atoms): 1,579 s on 16 vCPUs (Intel Xeon)."]}